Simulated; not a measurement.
{"formula": "CaPbMnBr6", "space_group": "P-31c", "property": "Bader charges", "method": {"name": "r²SCAN+U+rVV10 (U = 1.7 eV on Mn), with Bader's analysis of the density", "program": "our DFT code", "known_error": "In our tests on over 100 crystals, our DFT code's and VASP's mean charges of an element differed by 0.01 e in the median, and by about 0.3 e at most, in perchlorates, where our DFT code's match a calculation with all the electrons."}, "notes": ["A Bader charge is not an oxidation state: in a salt it's usually smaller, and in an alloy it also counts how the atoms share the space.", "Our own script averages the atoms' charges, and gives any maximum of the density on a bond between two like atoms of a non-metal or metalloid to those atoms.", "The values leave out spin–orbit coupling.", "The remaining notes are on the crystal's structure and ground state.", "In our tests on five chlorides and bromides, the gap in r²SCAN with a U was up to 1.5 eV too narrow.", "With spin–orbit coupling a gap in r²SCAN+U+rVV10 is usually too narrow, so it needn't be nearer the real one than the gap without.", "r²SCAN+U+rVV10 can choose the wrong magnetic order, or give one to a crystal that really has none."], "structure": {"cell": {"a": 7.121, "c": 12.899}, "sites": [["Ca", "2c", "1/3", "2/3", 0.25], ["Pb", "2b", 0, 0, 0], ["Mn", "2d", "2/3", "1/3", 0.25], ["Br", "12i", 0.0193, 0.3645, 0.6288]], "relaxed_in": "r²SCAN+U+rVV10 (U = 1.7 eV on Mn)", "starting_structure": "a calculated one from the Alexandria database"}, "values": {"mean_charges_e": {"Ca": 1.56, "Pb": 1.25, "Mn": 1.37, "Br": -0.7}, "mean_basin_volumes_Å3": {"Ca": 13.6, "Pb": 25.6, "Mn": 12.3, "Br": 38.4}}, "ground_state": {"method": "r²SCAN+U+rVV10", "program": "our DFT code", "energy_above_hull_meV_per_atom": 31, "magnetic_order": "antiferromagnetic"}, "notes_on_the_results": {"notes": ["The remaining notes are on the crystal's structure and ground state.", "The spins lie 7.1 Å or more apart and hardly couple, so they would be paramagnetic at all but the lowest temperatures."]}, "run_times": {"this_property": ["Our DFT code, r²SCAN+U+rVV10 single point with Bader charges (18 atoms, 75 k-points, spin-polarised): 52 s on 16 vCPUs (Intel Xeon)."]}}